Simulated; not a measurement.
{"formula": "Nb6O", "space_group": "C2/m", "property": "surface energy and work function", "of": {"face": "(0 1 0)", "termination": "half a plane of Nb2O, with 2 Nb at 1.60 Å beneath it as cut"}, "method": {"name": "r²SCAN on a slab", "program": "dft", "known_error": "In our r²SCAN tests, work functions were 0.2 eV too low on average and up to 0.7 (37 faces of 16 crystals), and five elements' mean surface energies within 21% of measurement; compounds' are untested."}, "notes": ["The surface stress is rough: in our test on one face of a metal, it went from 0.8 to 1.9 N/m with the mesh and the thickness.", "The cut leaves half of one plane on each side, and a face that ends in a whole plane can have very different values.", "The cut breaks 54.7 Nb–Nb (2.80 to 3.29 Å) and 12.6 Nb–O (2.07 to 2.25 Å) bonds per nm², for the two new faces together.", "The slab is bare and stoichiometric. A learned potential (PET-OMat) chose its cut and starting positions, from which r²SCAN relaxed it. A reconstruction may have been missed, and no other thickness was tried."], "structure": {"cell": {"a": 4.896, "b": 9.68, "c": 4.883, "beta": 96.1}, "sites": [["Nb", "4i", 0.2865, 0, 0.7164], ["Nb", "8j", 0.2416, 0.1653, 0.2432], ["O", "2a", 0, 0, 0]], "relaxed_in": "r²SCAN", "starting_structure": "a guess, made by putting other elements into another crystal's structure, and relaxing or resizing it with learned potentials", "slab": {"atoms": 42, "thickness_A": 14.5, "surface_cell": {"a": 4.9, "b": 9.77, "gamma": 96.1}}}, "values": {"surface_energy_J_per_m2": 2.62, "work_function_eV": 3.58, "tensile_surface_stress_averaged_over_directions_N_per_m": 3.0, "outer_atoms_move_out_from_slab_middle_A": {"Nb": {"least": -0.34, "greatest": -0.23}, "O": -0.16}}, "ground_state": {"method": "r²SCAN", "program": "dft", "energy_above_hull_meV_per_atom": 12, "magnetic_order": "none"}, "notes_on_the_results": {"notes": ["Another cut of this face gives 2.62 J/m², as the mean of its two sides."]}, "run_times": {"this_property": ["The learned potential PET-OMat, first guess at the structure, which DFT may not use (7 atoms): 7 s on 4 vCPUs (Intel Xeon).", "The learned potential PET-OMat, screening and relaxations of candidate slabs, 3 runs (at most 112 atoms): from 38 s (1 face) to 3.5 min (14 faces) on 16 vCPUs (AMD EPYC), summing to 4.9 min.", "r²SCAN relaxation in a fixed cell, 7 runs (cell with vacuum): from 32 s (21 atoms, 64 k-points, 5 steps) to 4.5 min (56 atoms, 28 k-points, 10 steps) on 16 vCPUs (AMD EPYC), summing to 12 min.", "r²SCAN single point, 13 runs: from 10 s (7 atoms, 2,016 k-points) to 2.8 min (56 atoms, 60 k-points, cell with vacuum) on 16 vCPUs (AMD EPYC), summing to 14 min.", "Together these used 8.2 vCPU-hours.", "These runs were for 7 cuts of its faces together."]}}